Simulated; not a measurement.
{"formula": "La2Pt2Te", "space_group": "P4/mbm", "property": "electric field gradients and quadrupole couplings", "method": {"name": "r²SCAN+rVV10", "program": "dft", "known_error": "These runs use's own PAW data, which differ from the ground state's."}, "notes": ["The gradients are for atoms at rest. Vzz is the tensor's principal value of largest size. A coupling is the size of eQVzz/h, for the isotope's tabulated quadrupole moment Q (Stone, IAEA, INDC(NDS)-0833, 2021).", "Spin–orbit coupling is left out, which can move the gradients at and beside Pt and Te. In our tests it moved some heavy elements' by next to nothing, and Bi's in Bi₂Se₃ by over half.", "We haven't compared a gradient at Pt with measurement, so the known error doesn't cover it."], "caution": "Some of these results are doubtful; see the notes after them.", "structure": {"cell": {"a": 7.985, "c": 3.898}, "sites": [["La", "4g", 0.1776, 0.6776, 0], ["Pt", "4h", 0.3779, 0.8779, 0.5], ["Te", "2b", 0, 0, 0.5]], "relaxed_in": "r²SCAN+rVV10", "starting_structure": "a calculated one from the Alexandria database"}, "values": {"sites": {"La": {"Vzz_1e21_V_per_m2": 8.2, "asymmetry": 0.18, "isotope": "139La", "quadrupole_coupling_size_MHz": 40.8, "highest_NQR_line_MHz": 8.72}, "Pt": {"Vzz_1e21_V_per_m2": 26.6, "asymmetry": 0.44, "Vzz_axis": "along c"}, "Te": {"Vzz_1e21_V_per_m2": -34.3, "asymmetry": 0.0}}}, "ground_state": {"method": "r²SCAN+rVV10", "program": "dft", "energy_above_hull_meV_per_atom": 88, "magnetic_order": "none"}, "notes_on_the_results": {"notes": ["By Löwdin's projections in the DFT code, Pt's d orbitals hold 9.06 electrons, and dxy + dx²−y² − (dxz + dyz)/2 − dz² is +0.03, with z along the axis of Vzz. These counts move charge from anions to cations, so they compare only between sites with like neighbours, and to about 0.03 electron. A positive imbalance makes Vzz more positive, but uneven p orbitals, which aren't counted, often outweigh it.", "The gradient at Pt is what is left of large parts that cancel.", "At La and Te, a coarser mesh of k-points may change the gradient by up to a quarter, or by 0.04 × 10²¹ V/m² where it is small."]}, "run_times": {"this_property": ["r²SCAN+rVV10 single point with electric field gradients (10 atoms, 1,584 k-points): 2.3 min on 4 vCPUs (Intel Xeon).", "r²SCAN+rVV10 single point with electric field gradients on a coarser k-mesh as a check (10 atoms, 704 k-points): 61 s on 4 vCPUs (Intel Xeon).", "r²SCAN+rVV10 single point (10 atoms, 350 k-points): 42 s on 4 vCPUs (AMD EPYC).", "Together these used 16 vCPU-minutes."]}}